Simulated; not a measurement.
{"formula": "MgZn7Se8", "space_group": "F-43m", "property": "a dopant's or impurity's charge states, levels and formation energy", "of": {"defect": "Pd on Mg's site"}, "series": ["Guests on Mg's site in MgZn7Se8 (F-43m)", "Pd on Mg's site in different crystals"], "results": {"r²SCAN": {"method": {"name": "r²SCAN supercell at one k-point, searched from several starting structures in PBEsol, corrected for its size, and set against HSE06's band edges, with the energies of the states that are stable or nearly so from a larger supercell of 128 atoms", "program": "VASP 6.6.1 for the supercells and the alignment of the band edges, and our DFT code for the host's permittivities, gap in HSE06 and competing phases, with our own scripts for the search, the relaxations and the size correction", "known_error": "As it's run here, against 33 measured levels of 4d and 5d metals on a site (21 in Si or Ge), this method was 0.18 eV off on average, or 14% of the gap (35% at worst), and mostly too high, where guessing mid-gap is 26% off. Any that it didn't find in the gap (5) count as at its edge. That passed our mark. The tests of the method as it's run here weren't blind: the calculation, and our rules for which values count, were refined after results on those cases had been seen, though nothing was fitted to them. Formation energies were checked only for 8 interstitial 3d metals in Si, and were 0.43 eV (16%) from measured ones on average, and mostly too low.", "formation_energies": "They are VASP's, all shifted by under 0.01 eV, which is our DFT code's difference from it on single points at a charge of 0, each with its own elements. That is because VASP's PAW files here are lighter."}, "values": {"host_band_gap_in_HSE06_eV": 2.5, "stable_charges": [1, 0, -1], "transition_levels": [{"charges": "+1/0", "above_valence_band_eV": 0.67, "below_conduction_band_eV": 1.83}, {"charges": "0/-1", "above_valence_band_eV": 1.55, "below_conduction_band_eV": 0.95}], "formation_energy_with_fermi_level_at_valence_band_top_eV": {"+2": 0.88, "+1": 0.85, "0": 1.52, "-1": 3.07, "-2": 5.64}, "formation_energy_with_fermi_level_in_mid_gap_eV": 1.52, "growth_for_these_energies": {"favours_the_defect": "most", "chemical_potentials_from_elements_at_0_K_eV": {"Pd": -0.17, "Mg": -2.34}, "in_equilibrium_with": ["the phases into which the crystal would decompose, in its place", "solid PdSe from the Materials Project", "solid MgSe from the Materials Project"]}, "unpaired_electrons": {"+1": null, "0": 2, "-1": 1}}, "bader_charges": {"method": "Bader's partition of r²SCAN's density in our DFT code, on VASP's structures and spins, in units of e. They are usually much smaller than formal charges.", "by_the_cell's_charge": {"+1": {"guest": 0.35, "atom_that_it_replaces": 1.64, "nearest_neighbours": [{"element": "Se", "count": 4, "mean_charge": -0.64, "in_the_perfect_crystal": -1.04}]}, "0": {"guest": 0.3, "atom_that_it_replaces": 1.64, "nearest_neighbours": [{"element": "Se", "count": 4, "mean_charge": -0.71, "in_the_perfect_crystal": -1.04}]}, "−1": {"guest": 0.14, "atom_that_it_replaces": 1.64, "nearest_neighbours": [{"element": "Se", "count": 4, "mean_charge": -0.77, "in_the_perfect_crystal": -1.04}]}}}, "second_code": {"method": "Our DFT code repeated the stable states in r²SCAN as single points on VASP's structures and spins, with its own PAW files and its own energies of the elements. It then searched each for a lower electronic state, with the spin free and the atoms held. The structures, the band edges, any change in a larger supercell and any hydrogen-like estimate are taken from the first calculation, so those aren't checked.", "levels_above_valence_band": {"(+1/0)": {"VASP_eV": 0.67, "dft_eV": 0.67, "difference_as_percent_of_the_gap": 0.0}, "(0/−1)": {"VASP_eV": 1.55, "dft_eV": 1.54, "difference_as_percent_of_the_gap": -0.3}}, "formation_energy_from_the_elements_in_mid_gap": {"VASP_eV": 3.69, "dft_eV": 3.69, "difference_as_percent": 0.0}, "search_by_charge": {"+1": "It found no state more than 0.05 eV lower.", "0": "It found no state more than 0.05 eV lower.", "−1": "It found no state more than 0.05 eV lower."}}}, "HSE06": {"method": {"name": "HSE06 supercell at one k-point, with the atoms relaxed from where r²SCAN left them after a search in PBEsol, and corrected for its size, with r²SCAN's changes of energy in a larger supercell of 128 atoms", "program": "Our DFT code, after the semilocal runs in VASP 6.6.1, with our own scripts for the search, the relaxations and the size correction", "known_error": "As it's run here, against 33 measured levels of 4d and 5d metals on a site (21 in Si or Ge), this method was 0.12 eV off on average, or 10% of the gap (32% at worst), and mostly too high, where guessing mid-gap is 26% off. Any that it didn't find in the gap (6) count as at its edge. That passed our mark. The tests of the method as it's run here weren't blind: the calculation, and our rules for which values count, were refined after results on those cases had been seen, though nothing was fitted to them."}, "values": {"host_band_gap_eV": 2.5, "stable_charges": [1, 0, -1], "transition_levels": [{"charges": "+1/0", "above_valence_band_eV": 0.46, "below_conduction_band_eV": 2.03}, {"charges": "0/-1", "above_valence_band_eV": 1.39, "below_conduction_band_eV": 1.1}], "capture_of_a_carrier": {"charge_before": -1, "captures": "hole", "zero_phonon_line_eV": 1.39, "relaxation_energy_eV": 0.23, "mean_phonon_energy_meV": 23, "huang_rhys_factor": 10.0, "classical_barrier_to_nonradiative_capture_eV": 1.47, "emission_peak_if_radiative_eV": 1.16, "emission_width_at_300_K_eV": 0.27}}}, "DD-RSH-CAM": {"method": {"name": "DD-RSH-CAM supercell at one k-point, with the atoms relaxed from where r²SCAN left them after a search in PBEsol, and corrected for its size, with r²SCAN's changes of energy in a larger supercell of 128 atoms", "program": "Our DFT code, after the semilocal runs in VASP 6.6.1, with our own scripts for the search, the relaxations and the size correction", "known_error": "As it's run here, against 31 measured levels of 4d and 5d metals on a site (21 in Si or Ge), this method was 0.17 eV off on average, or 13% of the gap (32% at worst), and mostly too high, where guessing mid-gap is 25% off. Any that it didn't find in the gap (6) count as at its edge. That passed our mark. It gave no value for 2 more. The tests of the method as it's run here weren't blind: the calculation, and our rules for which values count, were refined after results on those cases had been seen, though nothing was fitted to them."}, "values": {"host_band_gap_eV": 3.2, "stable_charges": [1, 0, -1], "transition_levels": [{"charges": "+1/0", "above_valence_band_eV": 0.61, "below_conduction_band_eV": 2.59}, {"charges": "0/-1", "above_valence_band_eV": 1.67, "below_conduction_band_eV": 1.53}], "capture_of_a_carrier": {"charge_before": -1, "captures": "hole", "zero_phonon_line_eV": 1.67, "relaxation_energy_eV": 0.27, "mean_phonon_energy_meV": 24, "huang_rhys_factor": 11.4, "classical_barrier_to_nonradiative_capture_eV": 1.78, "emission_peak_if_radiative_eV": 1.39, "emission_width_at_300_K_eV": 0.29}}}}, "formation_energy_from_the_elements_in_mid_gap": {"about": "The guest comes from its element at 0 K, and any atom that it replaces returns to its own, so no compound limits their chemical potentials. The Fermi level is in the middle of HSE06's gap, and each method has its own lowest charge there. The elements have r²SCAN's structures and magnetic orders in each method, but for weak moments and moves worth under 0.05 eV, and any change that r²SCAN found in a larger supercell is added in each. Unless it's noted otherwise, the r²SCAN and rev-vdW-DF2 values are VASP's, shifted by our DFT code's difference from it on single points in r²SCAN. The HSE06 value comes from the same code and supercells as its levels, with no dispersion forces. The rev-vdW-DF2 value comes from single points in VASP on r²SCAN's structures and spins, at each charge within 0.5 eV of the lowest in r²SCAN. HSE06's and rev-vdW-DF2's formation energies haven't been checked against measurements. HSE06's value rests on elemental Pd, and a hybrid is poorly suited to a metal with partly filled d bands.", "r²SCAN": {"program": "VASP, shifted towards our DFT code", "charge": 0, "energy_eV": 3.69}, "HSE06": {"program": "our DFT code", "charge": 0, "energy_eV": 3.32, "by_charge_with_fermi_level_at_valence_band_top_eV": {"+1": 2.86, "0": 3.32, "−1": 4.71}}, "rev-vdW-DF2": {"program": "VASP, shifted towards our DFT code", "charge": 0, "energy_eV": 3.59}, "agreement": {"on_the_sign": "they agree", "spread_eV": 0.37, "spread_as_percent_of_the_mean_size": 10}}, "explaining_quantities": {"about": "These are for the first supercell, and the charges that came out stable, except those whose energy is only an estimate. Each functional relaxes from the last one's structure, and stops once it's predicted to gain under 8 meV more (16 in r²SCAN, after its first step), so distances may be a few hundredths of an Å off its own minimum, or still the last one's. One k-point can split bonds that should be equal, by as much as 6% for a soft centre in a narrow gap, and so a splitting of that size doesn't show a real distortion. A guest's move off its site may be false too. Orbitals are Kohn–Sham ones at the supercell's one k-point, which misses the band edges, and count from that functional's own valence-band top with no correction for the cell's charge, so they aren't transition levels. The nearest atoms needn't all be bonded.", "host_band_edges_on_r²SCAN's_structure_with_the_mean_potentials_aligned": {"r²SCAN": {"valence_band_top_eV": 0.0, "conduction_band_bottom_eV": 1.95}, "HSE06": {"valence_band_top_eV": -0.34, "conduction_band_bottom_eV": 2.16}}, "host_static_permittivity_in_r²SCAN_principal_values": [9.2, 9.2, 9.2], "r²SCAN": {"moments_and_shares": "within VASP's atomic spheres", "nearest_atoms_of_the_replaced_atom_Å": {"Se": [2.52, 2.52, 2.52, 2.52]}, "by_charge": {"+1": {"is_settled": false, "nearest_atoms_Å": {"Se": [2.5, 2.51, 2.51, 2.51]}, "guest_off_its_site_Å": 0.04, "largest_move_of_a_host_atom_Å": 0.06, "the_cell's_moment_μB": 3, "moment_on_the_guest_μB": 1.06, "highest_filled_orbital": {"eV": 0.02, "percent_on_the_guest": 15}, "lowest_empty_orbital": {"eV": 0.49, "percent_on_the_guest": 53}}, "0": {"nearest_atoms_Å": {"Se": [2.51, 2.53, 2.53, 2.54]}, "guest_off_its_site_Å": 0.13, "largest_move_of_a_host_atom_Å": 0.13, "the_cell's_moment_μB": 2, "moment_on_the_guest_μB": 0.92, "highest_filled_orbital": {"eV": 0.41, "percent_on_the_guest": 52}, "lowest_empty_orbital": {"eV": 1.0, "percent_on_the_guest": 57}}, "-1": {"nearest_atoms_Å": {"Se": [2.5, 2.53, 2.54, 2.58]}, "guest_off_its_site_Å": 0.08, "largest_move_of_a_host_atom_Å": 0.1, "the_cell's_moment_μB": 1, "moment_on_the_guest_μB": 0.6, "highest_filled_orbital": {"eV": 1.26, "percent_on_the_guest": 65}, "lowest_empty_orbital": {"eV": 1.64, "percent_on_the_guest": 69}}}}, "HSE06": {"moments_and_shares": "Hirshfeld's and Voronoi's, in our DFT code", "nearest_atoms_of_the_replaced_atom_Å": {"Se": [2.52, 2.52, 2.52, 2.52]}, "by_charge": {"+1": {"nearest_atoms_Å": {"Se": [2.47, 2.48, 2.48, 2.48]}, "guest_off_its_site_Å": 0.03, "largest_move_of_a_host_atom_Å": 0.09, "the_cell's_moment_μB": 3, "moment_on_the_guest_μB": 1.15, "highest_filled_orbital": {"eV": -0.05, "percent_on_the_guest": 6}, "lowest_empty_orbital": {"eV": 1.03, "percent_on_the_guest": 41}}, "0": {"nearest_atoms_Å": {"Se": [2.48, 2.5, 2.5, 2.52]}, "guest_off_its_site_Å": 0.13, "largest_move_of_a_host_atom_Å": 0.12, "the_cell's_moment_μB": 2, "moment_on_the_guest_μB": 1.0, "highest_filled_orbital": {"eV": 0.18, "percent_on_the_guest": 30}, "lowest_empty_orbital": {"eV": 1.62, "percent_on_the_guest": 48}}, "-1": {"nearest_atoms_Å": {"Se": [2.48, 2.51, 2.53, 2.55]}, "guest_off_its_site_Å": 0.06, "largest_move_of_a_host_atom_Å": 0.11, "the_cell's_moment_μB": 1, "moment_on_the_guest_μB": 0.66, "highest_filled_orbital": {"eV": 0.97, "percent_on_the_guest": 42}, "lowest_empty_orbital": {"eV": 2.54, "percent_on_the_guest": 60}}}}, "DD-RSH-CAM": {"moments_and_shares": "Hirshfeld's and Voronoi's, in our DFT code", "nearest_atoms_of_the_replaced_atom_Å": {"Se": [2.51, 2.51, 2.51, 2.51]}, "by_charge": {"+1": {"nearest_atoms_Å": {"Se": [2.46, 2.47, 2.47, 2.47]}, "guest_off_its_site_Å": 0.03, "largest_move_of_a_host_atom_Å": 0.08, "the_cell's_moment_μB": 3, "moment_on_the_guest_μB": 1.22, "highest_filled_orbital": {"eV": -0.1, "percent_on_the_guest": 3}, "lowest_empty_orbital": {"eV": 1.56, "percent_on_the_guest": 36}}, "0": {"nearest_atoms_Å": {"Se": [2.47, 2.48, 2.48, 2.53]}, "guest_off_its_site_Å": 0.14, "largest_move_of_a_host_atom_Å": 0.15, "the_cell's_moment_μB": 2, "moment_on_the_guest_μB": 1.13, "highest_filled_orbital": {"eV": 0.04, "percent_on_the_guest": 21}, "lowest_empty_orbital": {"eV": 2.36, "percent_on_the_guest": 52}}, "-1": {"nearest_atoms_Å": {"Se": [2.5, 2.52, 2.55, 2.57]}, "guest_off_its_site_Å": 0.07, "largest_move_of_a_host_atom_Å": 0.11, "the_cell's_moment_μB": 1, "moment_on_the_guest_μB": 0.76, "highest_filled_orbital": {"eV": 0.85, "percent_on_the_guest": 36}, "lowest_empty_orbital": {"eV": 3.67, "percent_on_the_guest": 64}}}}}, "structure": {"host": {"relaxed_in": "r²SCAN", "relaxed_by": "our DFT code", "cell": {"a": 11.404}, "sites": [["Mg", "4a", 0, 0, 0], ["Zn", "4b", 0.5, 0.5, 0.5], ["Zn", "24g", 0.0001, 0.25, 0.25], ["Se", "16e", 0.128, 0.128, 0.128], ["Se", "16e", 0.6251, 0.6251, 0.6251]], "starting_structure": "an ordered model of a disordered alloy, made by putting other elements into a structure from the Materials Project or the Crystallography Open Database and relaxing it with the learned potential PET-OMat"}, "defect_in_r²SCAN": {"supercell_vectors_Å": [[0.0, 11.404, 0.0], [-11.404, 0.0, 0.0], [0.0, 0.0, 11.404]], "the_16_nearest_atoms_from_the_guest_by_charge_Å": {"+1, not settled": [["Se", -1.44, -1.44, 1.44], ["Se", -1.49, 1.42, -1.43], ["Se", 1.43, 1.43, 1.49], ["Se", 1.42, -1.49, -1.43], ["Zn", 2.83, 2.82, -0.01], ["Zn", 2.82, 0.0, -2.83], ["Zn", 0.01, 2.82, -2.83], ["Zn", -2.89, 2.83, 0.07], ["Zn", -0.07, 2.83, 2.89], ["Zn", 2.83, -2.89, 0.07], ["Zn", 2.84, -0.07, 2.89], ["Zn", -2.89, -0.07, -2.84], ["Zn", -0.07, -2.9, -2.84], ["Zn", -2.87, 0.02, 2.87], ["Zn", 0.02, -2.87, 2.87], ["Zn", -2.87, -2.87, -0.02]], "0": [["Se", 1.53, 1.54, 1.27], ["Se", 1.48, -1.34, -1.55], ["Se", -1.35, 1.48, -1.54], ["Se", -1.52, -1.5, 1.38], ["Zn", 0.0, -2.83, 2.74], ["Zn", 2.86, 0.04, 2.71], ["Zn", 0.03, 2.87, 2.71], ["Zn", -2.84, 0.01, 2.75], ["Zn", 2.86, -2.78, -0.1], ["Zn", -2.79, 2.87, -0.1], ["Zn", 0.02, -2.78, -2.93], ["Zn", -2.79, 0.03, -2.93], ["Zn", -2.87, -2.86, -0.1], ["Zn", 0.07, 2.88, -2.95], ["Zn", 2.88, 0.08, -2.95], ["Zn", 2.92, 2.93, -0.15]], "-1": [["Se", 1.54, 1.47, 1.31], ["Se", 1.53, -1.42, -1.44], ["Se", -1.48, -1.51, 1.42], ["Se", -1.44, 1.53, -1.49], ["Zn", 0.07, 2.81, 2.72], ["Zn", -2.81, -0.02, 2.77], ["Zn", 0.0, -2.84, 2.77], ["Zn", 2.87, 0.04, 2.74], ["Zn", 0.07, -2.78, -2.83], ["Zn", -2.79, 0.06, -2.86], ["Zn", -2.85, -2.86, -0.02], ["Zn", -2.83, 2.88, -0.08], ["Zn", 0.0, 2.86, -2.88], ["Zn", 2.87, 0.0, -2.87], ["Zn", 2.91, -2.83, -0.07], ["Zn", 2.92, 2.89, -0.08]]}}}, "notes": {"on all the methods": ["Charges from +4 to −2 were calculated, in a supercell of 64 atoms whose images lie 11.4 Å apart. There, at one mean-value k-point, away from Γ, VASP relaxed 58 defect structures with PBEsol, and then, with r²SCAN, the best at each charge that the defect held. A relaxation stops, often at its first step in the second functional, once it is predicted to gain under 4 meV more in the first or 8 meV in the second (16 after its first step), and that gain is counted. One that runs out of steps may have up to 50 meV left. The size correction (after Kumagai and Oba) uses a static permittivity of 9.2. Of the structures in PBEsol, 28 began from random distortions, at charges of +2, +1, 0, −1 and −2. Where PBEsol left other forms near the best there, the lowest few were relaxed in r²SCAN too. Last, two in PBEsol began from the best structure of a nearby charge. That stage, with its finds carried to nearby charges, lowered the first supercell's own state by 0.13 eV at −2. Since the first supercell's size can decide between close structures, one more of them, at a charge of −2, was relaxed in r²SCAN in a larger one too. No clearly lower state came of that.", "An electron that might trap itself beside it wasn't sought.", "Only the nearest neighbours are listed, so longer bonds may be left out.", "Every value leaves out spin–orbit coupling, which in r²SCAN narrows the host's gap by 0.12 eV (6%).", "The host was relaxed with its symmetry kept. On a coarser k-mesh that both codes took, VASP's gap with the supercell's PAW files differs from our DFT code's in HSE06 by −0.019 eV (−0.7%), and in DD-RSH-CAM by −0.023 eV (−0.7%).", "DD-RSH-CAM's share of exact exchange comes from the electronic permittivity in r²SCAN, and wasn't made self-consistent. Fitted to the screening in the random-phase approximation on r²SCAN's bands, its inverse range is 1.22 Å⁻¹.", "The search can still miss a lower structure. In 91 settled defects of a random sample, twelve further random starting structures at each charge that they held lowered the least energy at some Fermi level by over 0.1 eV in 11, in r²SCAN's first supercell. The median of those falls was 0.4 eV (17% of the gap), and the largest 1.9 eV. Counting unstable charges too, 27 of 424 states fell by over 0.1 eV. This record's values include no such further random structures.", "At a charge of −2, the stage with random starts replaced the search's earlier state, for a gain of under 0.5 eV. That earlier state may not have gone on to any larger supercell or hybrid, where it could be the lower. ", "To scale any error here, 0.1 eV is 4% of this crystal's gap in HSE06. The tests and other runs of ours that the methods' notes cite mostly used earlier builds of the programs."], "on r²SCAN": ["Aligned by the mean electrostatic potential, HSE06's valence-band top lies 0.34 eV below r²SCAN's, and its conduction-band bottom 0.20 eV above r²SCAN's, whose gap is 1.95 eV with the supercell's settings. Unless it is said below, a deep level stays put while those edges move, so its depth changes by that edge's shift.", "With r²SCAN, VASP also relaxed the states that are stable or nearly so in a larger supercell, of 128 atoms whose images lie 16.1 Å apart, and corrected them likewise. That changed their energies by +0.05 eV at +1, +0.08 eV at 0, +0.04 eV at −1 and +0.19 eV at −2. One more state was run in that cell, but at a charge of +2, a filled level lies too near an empty one there to be sure that it holds its electrons, so its energy is less sure. The results include those changes, while the structures and the relaxation that follows a capture are the first cell's. Any other charge takes the change of the nearest one that was repeated. Counting from the valence-band top, the first cell alone gave (+1/0) at 0.63 eV; (0/−1) at 1.59 eV; (−1/−2) at 2.42 eV.", "At a charge of 0, with two unpaired electrons and 58% of the atoms' spin on one Pd, it has 4 Se at 2.51 to 2.54 Å, where Mg had 4 Se at 2.53 Å. At a charge of −1, with one unpaired electron and 71% of the atoms' spin on one Pd, it has 4 Se at 2.50 to 2.58 Å, where Mg had 4 Se at 2.53 Å. At a charge of +1, with three unpaired electrons and 46% of the atoms' spin on one Pd, it has 4 Se at 2.51 Å, where Mg had 4 Se at 2.53 Å.", "At a charge of −2 it or the atoms near it can rearrange, but the best such structure that was found misses being stable by 0.07 eV where it comes nearest: it has 4 Se at 2.47 to 2.77 Å and 1 Zn at 2.53 Å, where Mg had 4 Se at 2.53 Å, and lies 0.5 Å off the site, and one Zn atom has moved 1.1 Å towards the defect's site.", "These energies put the crystal 8 meV per atom above its competing phases of other formulas, which is within the functional's error, so it is taken as level with them, which narrows the chemical potentials' range or fixes them.", "Of that relaxation, 0.08 eV is the correction for the cell's size, mostly for the ions' polarisation beyond it. The motion and its forces are only those within the cell. By the forces that set off that motion, the phonons' mean energy is 23 meV, and so the Huang–Rhys factor is 9.0. That makes the band 0.16 eV wide at half its height in the cold, and 0.25 eV at 300 K. The two states' parabolas cross 2.2 eV up, which is the classical barrier to capture without light. Any error in HSE06's gap passes into these energies. Stiff modes rule the phonons' mean energy, so the Huang–Rhys factor is a lower bound. This isn't the light of a transition within Pd's own d or f shells, which wasn't calculated. In our tests of an earlier version of this method in GaN, emission peaks were 0.15 to 0.9 eV too low, or 4 to 26% of its gap.", "Where Pd has a partly filled d or f shell, its levels are less sure, since r²SCAN misplaces such a shell. The spin isn't settled, since in the first supercell, with one unpaired electron the charge of +1 lies only about 0.12 eV higher than with three.", "With the Fermi level at the valence-band top, the formation energy is 3.12 eV at a charge of +4. By these runs that charge is never stable, and in a larger cell the defect may not keep it.", "HSE06 often makes so wide a gap too narrow, by a few tenths of an eV or, in the widest, by over 2 eV, so levels may lie further from one edge or both than is given, and one just inside the true gap may be missed. The edges' error also passes into the formation energies of charged states, and of those with a shallow or localised carrier.", "The chemical potentials rest on energies at 0 K in r²SCAN, by our DFT code, of the elements, the host and any competing phases, each relaxed within its symmetry and searched for lower magnetic states in small cells. Those phases were picked from lists of known and predicted crystals by earlier calculations and learned potentials' estimates, so one may have been missed. Unmeasured cells that seem to be only the host with a little of the guest weren't counted.", "The formation energy depends only on the difference between the two chemical potentials, and other pairs may give the same."], "on HSE06": ["Our DFT code then relaxed the perfect cell and eight of the defect's structures in HSE06, on the same lattice. The perfect cell's atoms hardly moved. The valence-band top and the gap of 2.50 eV are HSE06's by our DFT code for the crystal's own cell, whose atoms were relaxed likewise, but on a k-mesh and with its symmetry kept. That hardly changed the gap.", "At each structure's end our DFT code searched for a lower electronic state, with the net spin free. The atoms were held in that search, so it can miss a state that is lower only once they have moved. For the states that count it found none more than 0.03 eV lower.", "With r²SCAN, VASP also relaxed the states that are stable or nearly so in a larger supercell, of 128 atoms whose images lie 16.1 Å apart, and corrected them likewise. That changed their energies by +0.05 eV at +1, +0.08 eV at 0, +0.04 eV at −1 and +0.19 eV at −2. One more state was run in that cell, but at a charge of +2, a filled level lies too near an empty one there to be sure that it holds its electrons, so its energy is less sure. HSE06 wasn't run in that cell, and its energies at those charges are given the same changes. Any other charge takes the change of the nearest one that was repeated.", "As the Fermi level rises through the gap, the defect's charge goes from +1 to 0, then −1. (+1/0) lies 0.46 eV above the valence-band top and 2.03 eV below the conduction-band bottom. (0/−1) lies 1.39 eV above the valence-band top and 1.10 eV below the conduction-band bottom.", "At a charge of 0, with two unpaired electrons and 50% of the atoms' spin on one Pd, it has 4 Se at 2.48 to 2.52 Å, where Mg had 4 Se at 2.53 Å. At a charge of +1, with three unpaired electrons and 38% of the atoms' spin on one Pd, it has 4 Se at 2.47 Å, where Mg had 4 Se at 2.53 Å. At a charge of −1, with one unpaired electron and 66% of the atoms' spin on one Pd, it has 4 Se at 2.48 to 2.55 Å, where Mg had 4 Se at 2.53 Å.", "At a charge of −2 it can rearrange, but the best such structure that was found misses being stable by 0.26 eV where it comes nearest: it has 4 Se at 2.45 to 2.76 Å and 1 Zn at 2.52 Å, where Mg had 4 Se at 2.53 Å, and lies 0.6 Å off the site, and one Zn atom has moved 1.1 Å towards the defect's site.", "The defect's own relaxation in HSE06 gained 0.07 eV at +4, 0.07 eV at +2, 0.03 eV at +1, 0.02 eV at 0, 0.02 eV at −1 and 0.02 eV at −2.", "At a charge of −1 the defect can capture a hole from the valence-band top, which frees 1.39 eV. The atoms then move, by 2.7 amu^½ Å in mass-weighted distance, and give 0.23 eV to phonons, so the emission peaks at 1.16 eV. Of that relaxation, 0.08 eV is the correction for the cell's size, mostly for the ions' polarisation beyond it. The motion and its forces are only those within the cell. By the forces that set off that motion, the phonons' mean energy is 23 meV, and so the Huang–Rhys factor is 10. That makes the band 0.17 eV wide at half its height in the cold, and 0.27 eV at 300 K. The two states' parabolas cross 1.5 eV up, which is the classical barrier to capture without light. Any error in HSE06's gap passes into these energies. Stiff modes rule the phonons' mean energy, so the Huang–Rhys factor is a lower bound. This isn't the light of a transition within Pd's own d or f shells, which wasn't calculated. This hybrid's light, as it's calculated here, wasn't checked against measurement.", "Where Pd has a partly filled d or f shell, its levels are less sure, since its starting structures and spins come from semilocal functionals, and a hybrid too can misplace such a shell.", "HSE06 often makes so wide a gap too narrow, by a few tenths of an eV or, in the widest, by over 2 eV, so levels may lie further from one edge or both than is given, and one just inside the true gap may be missed.", "The search can miss holes that are trapped on separate anions, and the hybrid was given a further start for them only where its notes say so, on one choice of atoms. So a state with several holes may lie lower than any here, by some tenths of an eV or more, which would move or add levels on the valence band's side."], "on DD-RSH-CAM": ["Our DFT code then relaxed the perfect cell and eight of the defect's structures in DD-RSH-CAM, on the same lattice. The perfect cell's atoms moved by up to 0.01 Å, which gained 0.02 eV, and the defect's structures were given the same moves beforehand. The valence-band top and the gap of 3.20 eV are DD-RSH-CAM's by our DFT code for the crystal's own cell, whose atoms were relaxed likewise, but on a k-mesh and with its symmetry kept. That hardly changed the gap. DD-RSH-CAM's share of exact exchange falls from 100% at short range to 16% at long range, which is the inverse of the crystal's electronic permittivity, and is half way between at 0.4 Å.", "At each structure's end our DFT code searched for a lower electronic state, with the net spin free. The atoms were held in that search, so it can miss a state that is lower only once they have moved. For the states that count it found none more than 0.03 eV lower.", "With r²SCAN, VASP also relaxed the states that are stable or nearly so in a larger supercell, of 128 atoms whose images lie 16.1 Å apart, and corrected them likewise. That changed their energies by +0.05 eV at +1, +0.08 eV at 0, +0.04 eV at −1 and +0.19 eV at −2. One more state was run in that cell, but at a charge of +2, a filled level lies too near an empty one there to be sure that it holds its electrons, so its energy is less sure. DD-RSH-CAM wasn't run in that cell, and its energies at those charges are given the same changes. Any other charge takes the change of the nearest one that was repeated.", "As the Fermi level rises through the gap, the defect's charge goes from +1 to 0, then −1. (+1/0) lies 0.61 eV above the valence-band top and 2.59 eV below the conduction-band bottom. (0/−1) lies 1.67 eV above the valence-band top and 1.53 eV below the conduction-band bottom.", "That puts (+1/0) 1.83 eV and (0/−1) 0.95 eV below HSE06's conduction-band bottom.", "At a charge of 0, with two unpaired electrons and 56% of the atoms' spin on one Pd, it has 4 Se at 2.47 to 2.53 Å, where Mg had 4 Se at 2.52 Å. At a charge of +1, with three unpaired electrons and 41% of the atoms' spin on one Pd, it has 4 Se at 2.47 Å, where Mg had 4 Se at 2.52 Å. At a charge of −1, with one unpaired electron and 76% of the atoms' spin on one Pd, it has 4 Se at 2.50 to 2.57 Å, where Mg had 4 Se at 2.52 Å.", "At a charge of −2 it can rearrange, but the best such structure that was found misses being stable by 0.19 eV where it comes nearest: it has 4 Se at 2.44 to 2.76 Å and 1 Zn at 2.52 Å, where Mg had 4 Se at 2.52 Å, and lies 0.6 Å off the site, and one Zn atom has moved 1.0 Å towards the defect's site.", "The defect's own relaxation in DD-RSH-CAM gained 0.09 eV at +4, 0.11 eV at +2, 0.02 eV at +1, 0.01 eV at 0, 0.01 eV at −1 and 0.02 eV at −2.", "At a charge of −1 the defect can capture a hole from the valence-band top, which frees 1.67 eV. The atoms then move, by 2.8 amu^½ Å in mass-weighted distance, and give 0.27 eV to phonons, so the emission peaks at 1.39 eV. Of that relaxation, 0.09 eV is the correction for the cell's size, mostly for the ions' polarisation beyond it. The motion and its forces are only those within the cell. By the forces that set off that motion, the phonons' mean energy is 24 meV, and so the Huang–Rhys factor is 11. That makes the band 0.19 eV wide at half its height in the cold, and 0.29 eV at 300 K. The two states' parabolas cross 1.8 eV up, which is the classical barrier to capture without light. Any error in DD-RSH-CAM's gap passes into these energies. Stiff modes rule the phonons' mean energy, so the Huang–Rhys factor is a lower bound. This isn't the light of a transition within Pd's own d or f shells, which wasn't calculated. This hybrid's light, as it's calculated here, wasn't checked against measurement.", "Where Pd has a partly filled d or f shell, its levels are less sure, since its starting structures and spins come from semilocal functionals, and a hybrid too can misplace such a shell.", "The search can miss holes that are trapped on separate anions, and the hybrid was given a further start for them only where its notes say so, on one choice of atoms. So a state with several holes may lie lower than any here, by some tenths of an eV or more, which would move or add levels on the valence band's side."]}, "run_times": ["HSE06 single point, with a search for lower states, in our DFT code, 2 runs (64 atoms): 500 to 1,047 s each on 8 vCPUs (Intel Xeon).", "HSE06 relaxation, with a search for lower states, in our DFT code, 9 runs (64 atoms): 137 to 1,755 s each on 8 vCPUs (AMD EPYC, Intel Xeon).", "HSE06 band edges of the host in our DFT code, 2 runs (16 atoms): 35 to 50 s each on 16 vCPUs (AMD EPYC, Intel Xeon).", "HSE06 relaxation of the host's own cell in our DFT code (16 atoms): 105 s on 8 vCPUs (Intel Xeon).", "DD-RSH-CAM single point, with a search for lower states, in our DFT code, 2 runs (64 atoms): 1,095 to 1,696 s each on 8 vCPUs (Intel Xeon).", "DD-RSH-CAM relaxation, with a search for lower states, in our DFT code, 9 runs (64 atoms): 589 to 2,153 s each on 8 vCPUs (AMD EPYC, Intel Xeon).", "DD-RSH-CAM band edges of the host in our DFT code, 2 runs (16 atoms): 53 to 81 s each on 16 vCPUs (AMD EPYC, Intel Xeon).", "DD-RSH-CAM relaxation of the host's own cell in our DFT code (16 atoms): 224 s on 8 vCPUs (Intel Xeon).", "HSE06 single point of a reference in our DFT code, 2 runs (1 to 2 atoms): 12 to 19 s each on 8 vCPUs (AMD EPYC).", "r²SCAN single point, with a search for lower states, in our DFT code, 4 runs (64 atoms): 57 to 264 s each on 8 vCPUs (AMD EPYC, Intel Xeon).", "r²SCAN single point of a reference in our DFT code, 2 runs (1 to 2 atoms): 3 to 8 s each on 8 vCPUs (AMD EPYC, Intel Xeon)."]}